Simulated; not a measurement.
{"formula": "MnZr2TaO8", "space_group": "C2/m", "property": "electric field gradients and quadrupole couplings", "method": {"name": "r²SCAN+U (U = 1.7 eV on Mn)", "program": "dft", "known_error": "In our tests on 74 crystals, none a known magnet or with a U, 83 quadrupole couplings lay typically 10% from the measured ones, but small ones can be far off, and in four salts with nearly degenerate d orbitals Fe's Mössbauer splittings were mostly 1.6 to 3 times too large."}, "notes": ["The gradients are for atoms at rest. Vzz is the tensor's principal value of largest size. A coupling is the size of eQVzz/h, for the isotope's tabulated quadrupole moment Q (Stone, IAEA, INDC(NDS)-0833, 2021). A site's number counts its element's sites in the structure's order.", "Spin–orbit coupling is left out, which can move the gradients at and beside Ta. In our tests it moved some heavy elements' by next to nothing, and Bi's in Bi₂Se₃ by over half.", "The gradients are those of the magnetic state, whose order, uneven filling of the orbitals or slight distortion can give a site a gradient or an asymmetry that the structure's symmetry forbids. Where it makes a site's atoms differ, the largest is given. An NQR line leaves out the hyperfine field of that order, which would split it.", "The remaining notes are on the crystal's structure and ground state.", "In our tests on oxides, the gap in r²SCAN with a U missed measured ones by 0.5 eV on average, and was about as often too wide as too narrow.", "r²SCAN+U can choose the wrong magnetic order, or give one to a crystal that really has none."], "caution": "Some of these results are doubtful; see the notes after them.", "structure": {"cell": {"a": 6.813, "b": 6.64, "c": 6.401, "beta": 92.61}, "sites": [["Mn", "2a", 0, 0, 0], ["Zr", "4i", 0.4939, 0, 0.2451], ["Ta", "2c", 0, 0, 0.5], ["O", "4g", 0, 0.2953, 0], ["O", "4h", 0, 0.2986, 0.5], ["O", "4i", 0.1769, 0, 0.252], ["O", "4i", 0.205, 0, 0.7226]], "relaxed_in": "r²SCAN+U (U = 1.7 eV on Mn)", "starting_structure": "a calculated one from the Alexandria database"}, "values": {"sites": {"Mn": {"Vzz_1e21_V_per_m2": 2.84, "asymmetry": 0.23, "Vzz_axis": "at 90° to its shortest bond (to O)", "isotope": "55Mn", "quadrupole_coupling_size_MHz": 22.6, "highest_NQR_line_MHz": 6.72}, "Zr": {"Vzz_1e21_V_per_m2": 5.09, "asymmetry": 0.93, "isotope": "91Zr", "quadrupole_coupling_size_MHz": 21.7, "highest_NQR_line_MHz": 5.79}, "Ta": {"Vzz_1e21_V_per_m2": 27.5, "asymmetry": 0.98, "isotope": "181Ta", "quadrupole_coupling_size_MHz": 2109, "highest_NQR_line_MHz": 406}, "O1": {"Vzz_1e21_V_per_m2": 5.33, "asymmetry": 0.2, "isotope": "17O", "quadrupole_coupling_size_MHz": 3.3, "highest_NQR_line_MHz": 0.982}, "O2": {"Vzz_1e21_V_per_m2": -2.14, "asymmetry": 0.94, "isotope": "17O", "quadrupole_coupling_size_MHz": 1.32, "highest_NQR_line_MHz": 0.354}, "O3": {"Vzz_1e21_V_per_m2": 5.16, "asymmetry": 0.84, "isotope": "17O", "quadrupole_coupling_size_MHz": 3.2, "highest_NQR_line_MHz": 0.867}, "O4": {"Vzz_1e21_V_per_m2": 2.36, "asymmetry": 0.59, "isotope": "17O", "quadrupole_coupling_size_MHz": 1.46, "highest_NQR_line_MHz": 0.413}}}, "ground_state": {"method": "r²SCAN+U", "program": "dft", "energy_above_hull_meV_per_atom": 56, "magnetic_order": "ferromagnetic", "kind_of_order_is_decided_in_this_method": false}, "notes_on_the_results": {"notes": ["By Löwdin's projections, Mn's d orbitals hold 4.97 electrons, and dxy + dx²−y² − (dxz + dyz)/2 − dz² is +0.22, with z along the axis of Vzz. These counts move charge from anions to cations, so they compare only between sites with like neighbours, and to about 0.03 electron. A positive imbalance makes Vzz more positive, but uneven p orbitals, which aren't counted, often outweigh it.", "Where the asymmetry is near 1, Vzz's sign and axis say little.", "The remaining notes are on the crystal's structure and ground state.", "The magnetic order is undecided, since the lowest states are too close to rank with confidence.", "The electrons with a U may settle in several states, and this is the lowest that a search found in this cell."]}, "run_times": {"this_property": ["r²SCAN+U single point with electric field gradients (12 atoms, 256 k-points, spin-polarised): 18 s on 16 vCPUs (AMD EPYC).", "r²SCAN+U single point (12 atoms, 256 k-points, spin-polarised): 19 s on 16 vCPUs (AMD EPYC).", "Together these used 9.9 vCPU-minutes."]}}